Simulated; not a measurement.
{"formula": "Sc2Mg2Cu2AuZn", "space_group": "P-4m2", "property": "vacancy", "of": {"defect": "Sc vacancy", "charge": 0}, "method": {"name": "r²SCAN supercell, relaxed in a fixed cell", "program": "dft", "known_error": "In 25 pure metals the vacancy's energy was 0.3 eV from the measured one on average and up to 1.1 eV off; no alloy or metallic compound was checked, and of magnetic compounds only two oxides, whose O vacancies were 0.3 and 0.9 eV too high."}, "notes": ["It is in a supercell of 64 atoms that repeats every 11.2 Å.", "In the compound the chemical potential of Sc is at most its element's, and wherever it is lower, the vacancy costs less by as much.", "The values leave out spin–orbit coupling."], "caution": "Some of these results are doubtful; see the notes after them.", "values": {"formation_energy_with_its_atom_put_in_its_element_eV": 2.03, "the_same_with_no_atom_moved_eV": 2.84, "element_as": "hcp Sc (space group P6_3/mmc, ferromagnetic in r²SCAN, unlike the real metal; the moments lower that metal by about 40 meV per Sc atom)", "change_of_net_moment_muB": 0.0}, "structure": {"cell": {"a": 4.575, "c": 6.485}, "sites": [["Sc", "2g", 0, 0.5, 0.2514], ["Mg", "2g", 0, 0.5, 0.7481], ["Cu", "1a", 0, 0, 0], ["Cu", "1c", 0.5, 0.5, 0.5], ["Au", "1b", 0.5, 0.5, 0], ["Zn", "1d", 0, 0, 0.5]], "relaxed_in": "r²SCAN", "starting_structure": "a calculated one from the Open Quantum Materials Database"}, "ground_state": {"method": "r²SCAN", "program": "dft", "energy_above_hull_meV_per_atom": 37, "magnetic_order": "none"}, "notes_on_the_results": {"notes": ["Relaxing moves the nearest atoms: 4 Cu by 0.20 Å inwards; 2 Zn by 1.01 Å inwards; 2 Au by 0.75 Å inwards; 6 Mg by 0.17 Å outwards. The distances that shorten by 0.4 Å or more, to under 3.6 Å, are 6 Au–Cu from 3.24 to 2.74 Å, 6 Cu–Zn from 3.24 to 2.61 Å, 1 Zn–Zn from 4.58 to 2.94 Å, 4 Au–Zn from 4.58 to 3.14 Å and 1 Au–Au from 4.58 to 3.36 Å.", "One Mg lies 7.2 Å away, about as far as the supercell reaches, yet its bond to one Sc, which is 4.6 Å from the defect, goes from 3.22 to 3.35 Å. So the distortion may be that of the defect and its copies together, and a lone one's may differ. A learned potential (PET-OMat) gave DFT its first guess, and found no other low minimum by pushing the atoms around this vacancy. From the undistorted crystal, DFT reached the same energy."]}, "run_times": {"this_property": ["The learned potential PET-OMat, relaxations of a supercell with a vacancy (63 atoms, 1 defect position): 34 s on 16 vCPUs (AMD EPYC).", "r²SCAN relaxation in a fixed cell, 3 runs (3×3×3 k-mesh): from 1.7 min (63 atoms, 4 steps) to 3.6 min (63 atoms, 11 steps) on 16 vCPUs (Intel Xeon), summing to 8.6 min.", "r²SCAN single point, 6 runs (63 atoms): from 51 s (3×3×3 k-mesh) to 3.5 min (5×5×5 k-mesh) on 16 vCPUs, summing to 13 min.", "r²SCAN single point, 2 runs (8 atoms): 18 s (216 k-points) and 33 s (1,000 k-points) on 4 vCPUs (Intel Xeon).", "Together these used 6.0 vCPU-hours.", "Its runs, timed or not, include those on the perfect crystal, but not any shared ones behind its element's energy."]}}